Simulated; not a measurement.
{"formula": "Li4Ca2MgSi2N6", "space_group": "C2/m", "property": "orbital make-up of the electronic states", "method": {"name": "r²SCAN, with Löwdin's projections of the states", "program": "our DFT code", "known_error": "In our tests on 61 crystals, our DFT code and VASP agreed within 0.05 eV on a centre and 1 point on a share nine times in ten, but another choice of orbitals often changes a share by 10 to 60% of itself, and typically moves a centre by 0.1 eV, or by 0.3 for an early metal's d and 0.7 for a metal's p."}, "notes": ["Our DFT code projects the states on free atoms' orbitals, made orthogonal by Löwdin's method, and our own script averages over energy, so counts and shares are approximate.", "A shell's centre is the mean energy of the middle 80% of its filled states, over all its element's atoms, and its marks are the means around their 10% and 90% points. Its count includes its share of the bonds, so a formally empty shell has one too.", "What a shell has below the lowest energy that is counted, as in the 2s bands of N, O and F, is left out, so its count can be short.", "Energies are from the valence-band top, and states are counted down to −12 eV. A shell may have gaps between its marks, so its centre is a mean and needn't be a level. Weight in a distant band can pull a mark far out, and the centre too.", "The shares of the highest filled and the lowest empty state are means over any states that are degenerate with them. Those within 0.3 eV can differ, since a flatter band nearby can outweigh that state.", "The rest of the states lies in shells that aren't named, such as most elements' outer s, or in no orbital, as between the atoms. Most metals' empty p shells aren't projected on, so their neighbours' counts and shares take in part of that weight.", "The empty d shell of Ca is projected on for the shares, and not for the counts.", "The d shell of Ca is wide enough to take in part of the neighbours' states, so its weight in the filled states can be too high.", "The remaining notes are on the crystal's structure and ground state.", "The gap in r²SCAN is typically 20 to 30% too narrow, by our tests."], "values": {"filled_shells": {"Si 3p": {"electrons_per_atom": 1.1, "centre_eV": -3.72, "lower_mark_eV": -4.8, "upper_mark_eV": -2.2}, "N 2p": {"electrons_per_atom": 4.7, "centre_eV": -2.01, "lower_mark_eV": -4.7, "upper_mark_eV": -0.5}}, "shares_within_0.3_eV_of_the_valence_band_top_percent": {"N 2p": 93, "Ca 3d": 3, "the rest": 4}, "shares_within_0.3_eV_of_the_conduction_band_bottom_percent": {"Ca 3d": 61, "Si 3p": 11, "N 2p": 7, "the rest": 20}, "shares_of_the_highest_filled_state_percent": {"N 2p": 94, "Ca 3d": 2, "the rest": 3}, "shares_of_the_lowest_empty_state_percent": {"Ca 3d": 64, "Si 3p": 9, "N 2p": 6, "the rest": 21}}, "structure": {"cell": {"a": 5.876, "b": 9.774, "c": 5.597, "beta": 94.88}, "sites": [["Li", "8j", 0.1611, 0.1711, 0.6244], ["Ca", "4g", 0, 0.3221, 0], ["Mg", "2a", 0, 0, 0], ["Si", "4i", 0.3213, 0, 0.3674], ["N", "4i", 0.378, 0, 0.6873], ["N", "8j", 0.1776, 0.1442, 0.2521]], "relaxed_in": "r²SCAN", "starting_structure": "a calculated one from the Materials Project"}, "ground_state": {"method": "r²SCAN", "program": "our DFT code", "energy_above_hull_meV_per_atom": 0, "magnetic_order": "none"}, "run_times": {"this_property": ["Our DFT code, r²SCAN single point with density of states, 2 runs (15 atoms, 5×5×5 k-mesh, 1,210-point k-mesh for the density of states): 17 to 19 s each on 16 vCPUs (AMD EPYC).", "Of these, the runs added for the analysis of the shells (methods run: r²SCAN) used 4.5 vCPU-minutes.", "Of these, the runs added for the analysis of the band edges (methods run: r²SCAN) used 5.1 vCPU-minutes.", "A calculation may also rest on runs that weren't added for it."]}}